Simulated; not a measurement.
{"formula": "Sr2RhCu", "space_group": "R3m", "property": "electric field gradients and quadrupole couplings", "method": {"name": "r²SCAN+rVV10", "program": "dft", "known_error": "In our tests on 74 crystals, 83 quadrupole couplings of various elements lay typically 10% from the measured ones, and within 25% four times in five, though small ones can be far off."}, "notes": ["The gradients are for atoms at rest. Vzz is the tensor's principal value of largest size. A coupling is the size of eQVzz/h, for the isotope's tabulated quadrupole moment Q (Stone, IAEA, INDC(NDS)-0833, 2021). A site's number counts its element's sites in the structure's order."], "caution": "Some of these results are doubtful; see the notes after them.", "values": {"sites": {"Sr1": {"Vzz_1e21_V_per_m2": -2.2, "asymmetry": 0.0, "isotope": "87Sr", "quadrupole_coupling_size_MHz": 16.2, "highest_NQR_line_MHz": 2.7}, "Sr2": {"Vzz_1e21_V_per_m2": -2.24, "asymmetry": 0.0, "isotope": "87Sr", "quadrupole_coupling_size_MHz": 16.6, "highest_NQR_line_MHz": 2.76}, "Rh": {"Vzz_1e21_V_per_m2": 2.88, "asymmetry": 0.0}, "Cu": {"Vzz_1e21_V_per_m2": 2.48, "asymmetry": 0.0, "Vzz_axis": "along c", "isotope": "63Cu", "quadrupole_coupling_size_MHz": 13.2, "highest_NQR_line_MHz": 6.6}}}, "structure": {"cell": {"a": 4.242, "c": 23.532}, "sites": [["Sr", "3a", 0, 0, 0], ["Sr", "3a", 0, 0, 0.1675], ["Rh", "3a", 0, 0, 0.4169], ["Cu", "3a", 0, 0, 0.7506]], "relaxed_in": "r²SCAN+rVV10", "starting_structure": "a calculated one from the Open Quantum Materials Database"}, "ground_state": {"method": "r²SCAN+rVV10", "program": "dft", "energy_above_hull_meV_per_atom": 0, "magnetic_order": "none"}, "notes_on_the_results": {"notes": ["By Löwdin's projections, Cu's d orbitals hold 9.70 electrons, and dxy + dx²−y² − (dxz + dyz)/2 − dz² is −0.08, with z along the axis of Vzz. These counts move charge from anions to cations, so they compare only between sites with like neighbours, and to about 0.03 electron. A positive imbalance makes Vzz more positive, but uneven p orbitals, which aren't counted, often outweigh it.", "At Sr1, Sr2 and Rh, a coarser mesh of k-points may change the gradient by up to a quarter, or by 0.04 × 10²¹ V/m² where it is small."]}, "run_times": {"this_property": ["r²SCAN+rVV10 single point with electric field gradients, 2 runs (4 atoms): 15 s (4,000 k-points) and 28 s (8,788 k-points) on 16 vCPUs (AMD EPYC).", "r²SCAN+rVV10 single point (4 atoms, 2,048 k-points): 46 s on 4 vCPUs (AMD EPYC).", "Together these used 15 vCPU-minutes."]}}